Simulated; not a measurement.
{"formula": "Y3P2Se", "space_group": "P-3m1", "property": "surface energy and work function", "of": {"face": "(1 0 -1 2)", "termination": "Y, with YP2Se at 0.11 Å beneath it as cut"}, "method": {"name": "r²SCAN on a slab", "program": "dft", "known_error": "In our r²SCAN tests, work functions were 0.2 eV too low on average and up to 0.7 (37 faces of 16 crystals), and five elements' mean surface energies within 21% of measurement; compounds' are untested."}, "notes": ["The surface stress is rough: in our test on one face of a metal, it went from 0.8 to 1.9 N/m with the mesh and the thickness.", "The cut breaks 8.2 Y–P (2.76 to 2.85 Å) and 4.1 Y–Se (2.97 Å) bonds per nm², for the two new faces together.", "The slab is bare and stoichiometric. A learned potential (PET-OMat) chose its cut and starting positions, from which r²SCAN relaxed it. A reconstruction may have been missed, and no other thickness was tried."], "values": {"surface_energy_J_per_m2": 0.78, "work_function_eV": 2.9, "tensile_surface_stress_averaged_over_directions_N_per_m": 1.4, "outer_atoms_move_out_from_slab_middle_A": {"Y": -0.21}}, "structure": {"cell": {"a": 4.028, "c": 9.948}, "sites": [["Y", "1a", 0, 0, 0], ["Y", "2d", "1/3", "2/3", 0.3146], ["P", "2d", "1/3", "2/3", 0.8348], ["Se", "1b", 0, 0, 0.5]], "relaxed_in": "r²SCAN", "starting_structure": "a calculated one from the Open Quantum Materials Database", "slab": {"atoms": 30, "thickness_A": 14.3, "surface_cell": {"a": 4.03, "b": 12.15, "gamma": 90.0}}}, "ground_state": {"method": "r²SCAN", "program": "dft", "energy_above_hull_meV_per_atom": 0, "magnetic_order": "none"}, "run_times": {"this_property": ["The learned potential PET-OMat, first guess at the structure, which DFT may not use (6 atoms): 9 s on 4 vCPUs (AMD EPYC).", "The learned potential PET-OMat, screening and relaxations of candidate slabs, 3 runs (at most 112 atoms): from 27 s (1 face) to 83 s (14 faces) on 16 vCPUs, summing to 2.4 min.", "r²SCAN relaxation in a fixed cell, 3 runs (cell with vacuum): from 23 s (24 atoms, 36 k-points, 4 steps) to 53 s (30 atoms, 27 k-points, 5 steps) on 16 vCPUs, summing to 2.0 min.", "r²SCAN single point, 4 runs: from 15 s (12 atoms, 784 k-points) to 38 s (30 atoms, 70 k-points, cell with vacuum) on 16 vCPUs (AMD EPYC), summing to 1.8 min.", "r²SCAN single point, 2 runs (6 atoms): 2.2 min (1,596 k-points) and 2.3 min (1,610 k-points) on 4 vCPUs (Intel Xeon).", "Together these used 1.9 vCPU-hours.", "These runs were for 3 cuts of its faces together."]}}